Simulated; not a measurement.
{"formula": "CaPt2Si", "space_group": "Pnma", "property": "electric field gradients and quadrupole couplings", "method": {"name": "r²SCAN", "program": "dft", "known_error": "These runs use's own PAW data, which differ from the ground state's."}, "notes": ["The gradients are for atoms at rest. Vzz is the tensor's principal value of largest size. A coupling is the size of eQVzz/h, for the isotope's tabulated quadrupole moment Q (Stone, IAEA, INDC(NDS)-0833, 2021).", "Spin–orbit coupling is left out, which can move the gradients at and beside Pt. In our tests it moved some heavy elements' by next to nothing, and Bi's in Bi₂Se₃ by over half.", "We haven't compared a gradient at Pt with measurement, so the known error doesn't cover it."], "caution": "Some of these results are doubtful; see the notes after them.", "structure": {"cell": {"a": 7.37, "b": 6.885, "c": 5.514}, "sites": [["Ca", "4c", 0.0222, 0.25, 0.1258], ["Pt", "8d", 0.1697, 0.0528, 0.6042], ["Si", "4c", 0.3748, 0.25, 0.8741]], "relaxed_in": "r²SCAN", "starting_structure": "a calculated one from the Alexandria database"}, "values": {"sites": {"Ca": {"Vzz_1e21_V_per_m2": -1.42, "asymmetry": 0.85, "isotope": "43Ca", "quadrupole_coupling_size_MHz": 1.4, "highest_NQR_line_MHz": 0.277}, "Pt": {"Vzz_1e21_V_per_m2": -20.3, "asymmetry": 0.93, "Vzz_axis": "towards a neighbouring Si"}, "Si": {"Vzz_1e21_V_per_m2": 2.13, "asymmetry": 0.21}}}, "ground_state": {"method": "r²SCAN", "program": "dft", "energy_above_hull_meV_per_atom": 50, "magnetic_order": "none"}, "notes_on_the_results": {"notes": ["By Löwdin's projections in the DFT code, Pt's d orbitals hold 9.07 electrons, and dxy + dx²−y² − (dxz + dyz)/2 − dz² is +0.18, with z along the axis of Vzz. These counts move charge from anions to cations, so they compare only between sites with like neighbours, and to about 0.03 electron. A positive imbalance makes Vzz more positive, but uneven p orbitals, which aren't counted, often outweigh it.", "The gradient at Pt is what is left of large parts that cancel.", "At Ca and Si, a coarser mesh of k-points may change the gradient by up to a quarter, or by 0.04 × 10²¹ V/m² where it is small.", "Where the asymmetry is near 1, Vzz's sign and axis say little.", "The remaining notes are on the crystal's structure and ground state.", "The crystal lies 50 meV per atom above another structure of this formula, one from our own calculations in space group Cmcm."]}, "run_times": {"this_property": ["r²SCAN single point with electric field gradients (16 atoms, 672 k-points): 3.0 min on 4 vCPUs (Intel Xeon).", "r²SCAN single point with electric field gradients on a coarser k-mesh as a check (16 atoms, 336 k-points): 40 s on 4 vCPUs (Intel Xeon).", "r²SCAN single point (16 atoms, 336 k-points): 20 s on 16 vCPUs (Intel Xeon).", "Together these used 20 vCPU-minutes."]}}